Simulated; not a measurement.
{"formula": "Zr6PtZn", "space_group": "I4/mmm", "property": "relaxed structure and formation energy", "method": {"name": "r²SCAN", "program": "dft", "known_error": "On alloys and other crystals with few anions or none in our tests, it missed measured formation enthalpies by 0.05 eV per atom and volumes by 1.5% on average. Its competing phases and elements may have used any of our builds. Put on one zero, their energies agreed within 0.13 meV per atom in nine of ten, but about one magnetic run in fifty ended in another state."}, "notes": ["The values with spin–orbit coupling rest on a further run, with no atom moved. All the others leave it out.", "The hull is built from a list of measured and predicted phases of these elements, in the same method. Most of those were relaxed by a learned potential and then loosely by DFT, which in a few left the potential's cell as it was.", "In our tests the cohesive energies of 22 transition metals missed by 0.4 eV per atom on average, and a compound carries its elements' errors in proportion.", "The states at the Fermi level are averaged over about 0.1 eV.", "A label such as Zr1 counts that element's sites, in the structure's order.", "The formation energy is relative to ω-Zr (lower in r²SCAN than its usual form), fcc Pt and hcp Zn.", "Our list of phases has no other structure of this formula, so none was compared."], "values": {"formation_energy_eV_per_atom": -0.338, "energy_above_hull_meV_per_atom": 57, "cohesive_energy_eV_per_atom": 5.5, "band_gap_eV": 0.0, "states_at_fermi_level_per_eV_per_atom": 0.71, "unenhanced_sommerfeld_coefficient_mJ_per_K2_per_mol_of_atoms": 1.66, "density_g_per_cm3": 8.02, "volume_Å3_per_atom": 20.9, "magnetic_order": "none", "formation_energy_with_spin_orbit_eV_per_atom": -0.335, "band_gap_with_spin_orbit_eV": 0.0, "states_at_fermi_level_with_spin_orbit_per_eV_per_atom": 0.73, "dimensions_of_bonding": 3, "is_polar": false, "nearest_neighbours_Å": {"Zr–Pt": 2.91, "Zr–Zn": 2.91, "Zr–Zr": 3.18}, "neighbours": {"Zr1": "12 Zr (4 at 3.18 and 8 at 3.20 Å) [cuboctahedron]", "Zr2": "2 Pt at 2.91 Å, 2 Zn at 2.91 Å and 9 Zr (2 at 3.18, 6 at 3.20 and 1 at 3.68 Å)", "Pt": "8 Zr at 2.91 Å and 4 Zn at 3.20 Å [cuboctahedron]", "Zn": "8 Zr at 2.91 Å and 4 Pt at 3.20 Å [cuboctahedron]"}, "lowest_mixture_of_other_formulas": [{"formula": "Zr3Pt", "space_group": "I-42m", "share_of_atoms": 0.5, "formation_energy_eV_per_atom": -0.63, "structure_is_from": "our own calculations"}, {"formula": "ZrZn", "space_group": "Pm-3m", "share_of_atoms": 0.25, "formation_energy_eV_per_atom": -0.322, "structure_is_from": "the Materials Project"}, {"formula": "Zr", "share_of_atoms": 0.25}], "energy_above_that_mixture_meV_per_atom": 57}, "structure": {"cell": {"a": 4.521, "c": 16.362}, "sites": [["Zr", "4e", 0, 0, 0.2509], ["Zr", "8g", 0, 0.5, 0.1123], ["Pt", "2a", 0, 0, 0], ["Zn", "2b", 0, 0, 0.5]], "relaxed_in": "r²SCAN", "before_relaxation": {"source": "a calculated one from the Alexandria database", "space_group": "I4/mmm", "cell": {"a": 4.553, "c": 16.267}, "sites": [["Zr", "4e", 0, 0, 0.2507], ["Zr", "8g", 0, 0.5, 0.1132], ["Pt", "2a", 0, 0, 0], ["Zn", "2b", 0, 0, 0.5]]}}, "notes_on_the_results": {"notes": ["DFT reaches this structure both by itself and after a learned potential has taken the relaxation's first steps. No distortion of lower symmetry was looked for, except any that an order of spins or orbitals brings, so the crystal may be unstable against one.", "No lower state came from starting with parallel or opposed spins."]}, "run_times": {"relaxation_and_ground_state": ["The learned potential PET-MAD, first guess at the structure, which DFT may not use (8 atoms): 15 s on 4 vCPUs (Intel Xeon).", "r²SCAN single point, 13 runs: from 5 s (8 atoms, 243 k-points, light settings) to 32 s (16 atoms, 128 k-points, spin-polarised, light settings) on 4 vCPUs (AMD EPYC), summing to 2.9 min.", "r²SCAN relaxation, 3 runs (8 atoms): from 8 s (100 k-points, 4 steps) to 18 s (243 k-points, 9 steps) on 4 vCPUs (AMD EPYC), summing to 35 s.", "r²SCAN single point with band energies (8 atoms, 288 k-points, bands at 157 k-points): 7 s on 16 vCPUs (AMD EPYC).", "r²SCAN single point with density of states (8 atoms, 147 k-points, 1,176-point k-mesh for the density of states): 18 s on 4 vCPUs (AMD EPYC).", "r²SCAN+SOC single point with density of states (8 atoms, 147 k-points, 1,176-point k-mesh for the density of states): 18 s on 16 vCPUs (AMD EPYC).", "Together these used 23 vCPU-minutes."]}}